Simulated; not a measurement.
{"formula": "YCuS2", "space_group": "Pnma", "property": "elastic stiffness", "method": {"name": "r²SCAN, from the stresses under strains of about 1% with the atoms relaxed, at 0 K", "program": "dft", "known_error": "In our tests of r²SCAN on semiconductors and insulators without moments, the bulk modulus was typically 6% from the measured one (167 crystals), and the shear modulus 4%, mostly too high (57)."}, "notes": ["The constants are the independent ones, in Voigt's notation, with x along a and y in the plane of a and b.", "The first three moduli are a polycrystal's, as Hill's means of Reuss's and Voigt's bounds, and they give the sound speeds and the Debye temperature. The hydrostatic bulk modulus is a single crystal's, in the limit of zero pressure. The minimum conductivity is Cahill's estimate of what vibrations alone would carry in the same solid fully disordered, at high temperature, and isn't the crystal's.", "An elastically stable crystal can still have unstable vibrations.", "The remaining notes are on the crystal's structure and ground state.", "r²SCAN puts Cu's and Ag's filled d levels too high, so such a compound's gap is typically 0.6 to 1.1 eV too narrow, and can close."], "values": {"bulk_modulus_GPa": 77.3, "shear_modulus_GPa": 31.8, "young_modulus_GPa": 84.0, "poisson_ratio": 0.32, "elastically_stable": true, "elastic_constants_GPa": {"C11": 112, "C12": 46.4, "C13": 63.3, "C22": 135, "C23": 48.4, "C33": 135, "C44": 23.7, "C55": 42.8, "C66": 24.1}, "density_g_per_cm3": 4.34, "hydrostatic_bulk_modulus_GPa": 77.0, "bulk_modulus_bounds_GPa": [77.0, 77.6], "shear_modulus_bounds_GPa": [30.6, 33.1], "universal_anisotropy_index": 0.41, "bulk_over_shear_modulus": 2.43, "young_moduli_along_x_y_z_GPa": [78.0, 111, 95.2], "linear_compressibilities_along_x_y_z_per_TPa": [5.16, 4.42, 3.4], "longitudinal_sound_speed_km_per_s": 5.25, "transverse_sound_speed_km_per_s": 2.71, "mean_sound_speed_km_per_s": 3.03, "debye_temperature_K": 329, "minimum_lattice_thermal_conductivity_W_per_m_K": 0.79}, "structure": {"cell": {"a": 13.454, "b": 3.946, "c": 6.245}, "sites": [["Y", "4c", 0.1345, 0.25, 0.0023], ["Cu", "4c", 0.4565, 0.25, 0.1218], ["S", "4c", 0.2979, 0.25, 0.2562], ["S", "4c", 0.4612, 0.25, 0.7461]], "relaxed_in": "r²SCAN", "starting_structure": "a measured one from the Crystallography Open Database"}, "ground_state": {"method": "r²SCAN", "program": "dft", "energy_above_hull_meV_per_atom": 0, "magnetic_order": "none"}, "run_times": {"this_property": ["r²SCAN relaxation in a fixed cell for the elastic constants, 7 runs (16 atoms, 64 k-points): from 9 s (2 steps) to 17 s (5 steps) on 16 vCPUs (AMD EPYC), summing to 1.8 min."]}}